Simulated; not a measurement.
{"formula": "Cs2V4O9", "space_group": "I-42d", "property": "magnetic ground state among collinear orders", "method": {"name": "r²SCAN+U (U = 1 eV on V)", "program": "dft", "known_error": "On oxides and halides with a U in our tests, it told rightly whether a magnet has a net moment or is an antiferromagnet in 158 of 184, missed measured ordered moments by 0.3 μB on average, and gave an order to 10 of 11 that really have none. Its competing phases and elements may have used any of our builds. Put on one zero, their energies agreed within 0.13 meV per atom in nine of ten, but about one magnetic run in fifty ended in another state."}, "notes": ["The moments are spins alone, and a site's is that within a sphere whose radius is about 0.4 of its atom's shortest bond.", "A label such as O3 counts that element's sites, in the structure's order.", "A U can give moments to a compound with one d electron that really has none, as it does the metal SrVO₃, and VO₂, whose ions really pair."], "caution": "Some of these results are doubtful; see the notes after them.", "structure": {"cell": {"a": 5.731, "c": 30.554}, "sites": [["Cs", "8d", 0.2708, 0.25, 0.125], ["V", "16e", 0.1426, 0.7103, 0.0241], ["O", "4a", 0, 0, 0], ["O", "16e", 0.121, 0.6849, 0.4836], ["O", "16e", 0.2149, 0.7359, 0.1753]], "relaxed_in": "r²SCAN+U (U = 1 eV on V)", "starting_structure": "a calculated one from the Materials Project"}, "values": {"magnetic_order": "antiferromagnetic", "kind_of_order_is_decided_in_this_method": false, "net_moment_μB_per_formula_unit": 0.0, "site_moments_μB": {"V": [0.68, -0.68], "O3": [0.09, -0.09]}, "list_of_orders": [{"order": "spins opposed in none of the V–V pairs at 2.96 Å, none at 3.00 Å, none at 3.65 Å, none at 3.70 Å and all at 6.18 Å", "energy_meV_per_magnetic_atom": 0.0}, {"order": "parallel spins", "energy_meV_per_magnetic_atom": 0}, {"order": "spins opposed in half of the V–V pairs at 2.96 Å, none at 3.00 Å, half at 3.65 Å, none at 3.70 Å and 1/4 at 6.18 Å", "energy_meV_per_magnetic_atom": 0.3}, {"order": "the ground state's order (spins opposed in all of the V–V pairs at 2.96 Å, none at 3.00 Å, all at 3.65 Å, none at 3.70 Å and half at 6.18 Å)", "energy_meV_per_magnetic_atom": 0.3}]}, "ground_state": {"method": "r²SCAN+U", "program": "dft", "energy_above_hull_meV_per_atom": 0}, "notes_on_the_results": {"notes": ["By their coarse meshes of k-points, the list's energies can be several meV off.", "The magnetic order is undecided, since the lowest states are too close to rank with confidence. One of them has a net moment of 2.0 μB per formula unit, and the values are for another. Spins are opposed in all of the V–V pairs at 2.91 Å and in none at 3.00 Å. The pairs that O bridges at over 140° are V–O–V at 3.67 Å (144°), all opposed.", "This is the lowest state found from 27 collinear starts. The list's distances and energies, per V, are from rougher runs with fewer k-points, on the structure relaxed from parallel spins. With the two compared states relaxed and with the full k-points, this state lies 4.8 meV per V below parallel spins. The order that is lowest in the list has no final run to set against this one, so the pattern of the opposed spins is in doubt. In the rougher runs, an opposed order at +2.3 meV per V has a gap in r²SCAN+U that is 0.38 eV wider than parallel spins'. The list leaves out further states, from +1.2 up.", "The electrons with a U may settle in several states, and this is the lowest that a search found in this cell."]}}